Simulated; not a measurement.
{"formula": "LaRu2RhB2", "space_group": "Cmmm", "property": "electric field gradients and quadrupole couplings", "method": {"name": "r²SCAN", "program": "dft", "known_error": "In our tests on 74 crystals, 83 quadrupole couplings of various elements lay typically 10% from the measured ones, and within 25% four times in five, though small ones can be far off."}, "notes": ["The gradients are for atoms at rest. Vzz is the tensor's principal value of largest size. A coupling is the size of eQVzz/h, for the isotope's tabulated quadrupole moment Q (Stone, IAEA, INDC(NDS)-0833, 2021)."], "caution": "Some of these results are doubtful; see the notes after them.", "structure": {"cell": {"a": 5.639, "b": 9.587, "c": 3.008}, "sites": [["La", "2a", 0, 0, 0], ["Ru", "4f", 0.25, 0.25, 0.5], ["Rh", "2c", 0.5, 0, 0.5], ["B", "4i", 0, 0.3269, 0]], "relaxed_in": "r²SCAN", "starting_structure": "a guess, made by putting other elements into another crystal's structure, and relaxing or resizing it with learned potentials"}, "values": {"sites": {"La": {"Vzz_1e21_V_per_m2": 38.5, "asymmetry": 0.2, "isotope": "139La", "quadrupole_coupling_size_MHz": 192, "highest_NQR_line_MHz": 40.9}, "Ru": {"Vzz_1e21_V_per_m2": 6.84, "asymmetry": 0.45, "isotope": "101Ru", "quadrupole_coupling_size_MHz": 76.1, "highest_NQR_line_MHz": 22.0}, "Rh": {"Vzz_1e21_V_per_m2": -7.05, "asymmetry": 0.34}, "B": {"Vzz_1e21_V_per_m2": 0.3, "asymmetry": 0.46, "Vzz_axis": "along b", "isotope": "11B", "quadrupole_coupling_size_MHz": 0.294, "highest_NQR_line_MHz": 0.152}}}, "ground_state": {"method": "r²SCAN", "program": "dft", "energy_above_hull_meV_per_atom": 28, "magnetic_order": "none"}, "notes_on_the_results": {"notes": ["By Löwdin's projections, B's p orbital along the axis of Vzz holds 0.81 electrons, and the two across it 0.84 each on average. These counts move charge from anions to cations, so they compare only between sites with like neighbours, and to about 0.03 electron. In our tests an imbalance of under 0.2 electron followed the gradient poorly.", "At La, Ru and Rh, a coarser mesh of k-points may change the gradient by up to a quarter, or by 0.04 × 10²¹ V/m² where it is small."]}, "run_times": {"this_property": ["r²SCAN single point with electric field gradients (6 atoms, 4,560 k-points): 15 s on 16 vCPUs (AMD EPYC).", "r²SCAN single point with electric field gradients (6 atoms, 2,304 k-points): 15 s on 4 vCPUs (AMD EPYC).", "r²SCAN single point (6 atoms, 1,092 k-points): 22 s on 4 vCPUs (AMD EPYC).", "Together these used 6.5 vCPU-minutes."]}}